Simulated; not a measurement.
{"formula": "Nb3Co8Pt", "space_group": "P3m1", "property": "electric field gradients and quadrupole couplings", "method": {"name": "r²SCAN", "program": "dft", "known_error": "These runs use the DFT code's usual PAW data, as the ground state did."}, "notes": ["The gradients are for atoms at rest. Vzz is the tensor's principal value of largest size. A coupling is the size of eQVzz/h, for the isotope's tabulated quadrupole moment Q (Stone, IAEA, INDC(NDS)-0833, 2021). A site's number counts its element's sites in the structure's order.", "Spin–orbit coupling is left out, which can move the gradients at and beside Pt. In our tests it moved some heavy elements' by next to nothing, and Bi's in Bi₂Se₃ by over half.", "We haven't compared a gradient at Pt with measurement, so the known error doesn't cover it.", "The gradients are those of the magnetic state, whose order, uneven filling of the orbitals or slight distortion can give a site a gradient or an asymmetry that the structure's symmetry forbids. Where it makes a site's atoms differ, the largest is given. An NQR line leaves out the hyperfine field of that order, which would split it.", "The remaining notes are on the crystal's structure and ground state.", "r²SCAN puts the magnetic metals Cr, Fe and Co too low in energy beside many of their compounds, so one that has been made can seem unstable, most of all where that element is among its competing phases.", "r²SCAN can give a metal moments that are too large, or that the real one lacks, and can choose the wrong order."], "caution": "Some of these results are doubtful; see the notes after them.", "values": {"sites": {"Nb1": {"Vzz_1e21_V_per_m2": -2.75, "asymmetry": 0.0, "isotope": "93Nb", "quadrupole_coupling_size_MHz": 21.3, "highest_NQR_line_MHz": 3.54}, "Nb2": {"Vzz_1e21_V_per_m2": -1.82, "asymmetry": 0.0, "isotope": "93Nb", "quadrupole_coupling_size_MHz": 14.1, "highest_NQR_line_MHz": 2.35}, "Nb3": {"Vzz_1e21_V_per_m2": 2.44, "asymmetry": 0.0, "isotope": "93Nb", "quadrupole_coupling_size_MHz": 18.9, "highest_NQR_line_MHz": 3.15}, "Co1": {"Vzz_1e21_V_per_m2": -3.16, "asymmetry": 0.0, "isotope": "59Co", "quadrupole_coupling_size_MHz": 32.1, "highest_NQR_line_MHz": 6.87}, "Co2": {"Vzz_1e21_V_per_m2": -2.56, "asymmetry": 0.0, "isotope": "59Co", "quadrupole_coupling_size_MHz": 26.0, "highest_NQR_line_MHz": 5.56}, "Co3": {"Vzz_1e21_V_per_m2": 1.83, "asymmetry": 0.95, "isotope": "59Co", "quadrupole_coupling_size_MHz": 18.6, "highest_NQR_line_MHz": 3.59}, "Co4": {"Vzz_1e21_V_per_m2": -3.39, "asymmetry": 0.48, "isotope": "59Co", "quadrupole_coupling_size_MHz": 34.5, "highest_NQR_line_MHz": 7.21}, "Pt": {"Vzz_1e21_V_per_m2": 1.25, "asymmetry": 0.0, "Vzz_axis": "along c (towards a neighbouring Nb)"}}}, "structure": {"cell": {"a": 4.761, "c": 7.8}, "sites": [["Nb", "1a", 0, 0, 0], ["Nb", "1a", 0, 0, 0.3789], ["Nb", "1b", "1/3", "2/3", 0.5167], ["Co", "1c", "2/3", "1/3", 0.4443], ["Co", "1c", "2/3", "1/3", 0.9447], ["Co", "3d", 0.4964, 0.5036, 0.1937], ["Co", "3d", 0.8357, 0.1643, 0.6951], ["Pt", "1b", "1/3", "2/3", 0.8839]], "relaxed_in": "r²SCAN", "starting_structure": "a calculated one from the Alexandria database"}, "ground_state": {"method": "r²SCAN", "program": "dft", "energy_above_hull_meV_per_atom": 8, "magnetic_order": "ferromagnetic"}, "notes_on_the_results": {"notes": ["By Löwdin's projections in the DFT code, Pt's d orbitals hold 8.97 electrons, and dxy + dx²−y² − (dxz + dyz)/2 − dz² is −0.01, with z along the axis of Vzz. These counts move charge from anions to cations, so they compare only between sites with like neighbours, and to about 0.03 electron. A positive imbalance makes Vzz more positive, but uneven p orbitals, which aren't counted, often outweigh it.", "The gradient at Pt is what is left of large parts that cancel.", "At Nb1, Nb2, Nb3, Co1, Co2, Co3 and Co4, a coarser mesh of k-points may change the gradient by up to a quarter, or by 0.04 × 10²¹ V/m² where it is small.", "Where the asymmetry is near 1, Vzz's sign and axis say little."]}, "run_times": {"this_property": ["r²SCAN single point with electric field gradients (12 atoms, 1,536 k-points, spin-polarised): 2.6 min on 16 vCPUs (Intel Xeon).", "r²SCAN single point with electric field gradients on a coarser k-mesh as a check (12 atoms, 756 k-points, spin-polarised): 2.9 min on 4 vCPUs (Intel Xeon).", "r²SCAN single point (12 atoms, 864 k-points, spin-polarised): 93 s on 16 vCPUs (AMD EPYC).", "Together these used 78 vCPU-minutes."]}}